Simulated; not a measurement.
{"material": "amorphous Zr₉₀Ti₁₀ oxide", "nominal_atomic_percent": {"O": 66.67, "Ti": 3.33, "Zr": 30.0}, "how_its_cells_were_made": "The learned potential PET-MAD-S 1.6 cooled 6 melts of about 100 atoms (starting temperature 3500 to 4200 K) at 80 to 280 K/ps, with its pressure corrected to DFT's, to 45% of their starting temperature, and then to 300 K in a few ps. VASP, in r²SCAN+rVV10 without spin, then relaxed each glass's atoms and volume at 0 K. Springs kept the hot anions from pairing. So fast a quench leaves more disorder than a real glass has, and the composition may really crystallise or unmix.", "cell": "Number 1 of 6. One cell's values scatter about the glass's.", "atoms_in_the_cell": {"O": 66, "Ti": 3, "Zr": 30}, "structure": {"method": "A learned potential's quench, last relaxed in r²SCAN+rVV10 by our DFT code.", "cubic_cell_side_angstrom": 10.778, "positions_angstrom": {"O": [[0.26, 9.35, 1.64], [7.11, 9.11, 5.49], [3.1, 2.09, 9.57], [6.77, 4.78, 0.58], [2.65, 0.11, 5.84], [9.12, 7.21, 2.22], [4.62, 10.69, 9.36], [10.02, 0.89, 4.05], [0.48, 2.5, 1.2], [3.94, 7.08, 5.5], [5.48, 3.22, 2.23], [6.31, 1.78, 0.02], [9.01, 3.97, 1.64], [4.96, 1.82, 4.37], [7.38, 0.89, 5.62], [7.68, 5.57, 8.47], [9.81, 9.82, 6.67], [2.56, 5.79, 7.79], [0.38, 5.36, 1.94], [8.75, 2.74, 10.3], [4.51, 5.43, 3.03], [9.64, 5.95, 10.44], [10.51, 8.17, 9.93], [5.23, 0.08, 2.38], [6.72, 8.89, 7.96], [10.38, 0.56, 10.01], [4.83, 3.91, 8.96], [2.19, 3.46, 7.07], [2.8, 3.39, 1.82], [4.43, 8.83, 0.6], [1.98, 7.32, 1.16], [1.92, 10.1, 9.81], [6.84, 7.35, 10.28], [4.44, 5.86, 0.47], [7.39, 3.87, 5.68], [1.1, 0.88, 7.83], [1.8, 4.88, 10.63], [4.3, 1.43, 7.22], [5.14, 6.89, 8.39], [4.02, 8.96, 7.63], [1.98, 4.62, 4.0], [2.53, 1.67, 3.69], [4.77, 9.53, 5.12], [7.4, 9.71, 2.97], [7.12, 1.0, 8.41], [8.56, 0.78, 1.46], [1.4, 7.04, 5.28], [10.04, 3.66, 4.05], [7.47, 2.44, 3.49], [9.27, 6.37, 4.86], [9.38, 7.22, 7.36], [9.31, 8.8, 4.21], [6.82, 9.87, 0.03], [9.94, 4.14, 6.79], [8.78, 9.7, 8.99], [0.62, 3.15, 9.17], [9.7, 1.57, 6.75], [6.18, 7.64, 2.38], [1.33, 9.13, 7.14], [4.28, 4.07, 5.48], [0.82, 9.48, 4.58], [7.21, 5.38, 3.23], [6.79, 6.58, 5.65], [3.01, 9.03, 3.15], [2.65, 0.61, 1.2], [1.03, 2.27, 5.44]], "Ti": [[6.02, 9.4, 1.53], [0.32, 2.81, 7.3], [5.8, 5.87, 1.83]], "Zr": [[3.25, 2.19, 5.66], [2.74, 8.84, 5.1], [7.89, 10.34, 7.11], [2.74, 5.39, 1.68], [1.43, 1.38, 10.47], [1.08, 3.03, 3.24], [5.96, 5.49, 9.59], [5.27, 1.8, 9.07], [2.71, 5.52, 5.83], [0.09, 9.77, 8.72], [10.75, 7.29, 0.97], [7.64, 7.68, 3.94], [8.77, 2.43, 5.11], [9.55, 10.26, 2.74], [0.52, 0.28, 5.78], [3.03, 10.63, 7.99], [2.52, 9.32, 1.32], [3.99, 1.79, 2.33], [5.87, 3.88, 4.19], [10.49, 8.01, 5.7], [5.31, 8.72, 9.45], [6.11, 10.78, 4.34], [8.3, 0.7, 10.18], [9.38, 5.29, 3.04], [8.64, 7.37, 9.27], [2.7, 4.22, 8.98], [10.31, 4.01, 0.05], [7.39, 2.82, 1.41], [8.36, 5.47, 6.57], [5.51, 7.98, 6.46]]}}, "density": {"method": "The volume that VASP's r²SCAN+rVV10 gave after the learned potential's quench.", "known_error": "It was 4% from the measured density (root mean square) in 45 oxide glasses and dense films.", "g_per_cm3": 5.22}, "thermal_conductivity": {"method": "Calculated by the harmonic theory of Allen and Feldman, in r²SCAN+rVV10 without spin, by our plane-wave PAW DFT code. That relaxed the cell's atoms again at its volume, to 0.003 eV/Å, and found its force constants by perturbation theory, at 500 eV and Γ. They were interpolated to 4×4×4 wavevectors, with the long-ranged forces of the Born charges. A mode's diffusivity sums its couplings to the others by the heat flux, and we gave that sum's delta function a Gaussian's standard deviation of 1.2 meV, which is four spacings of the lower half of the modes. The modes have Bose–Einstein statistics, and the structure is frozen at every temperature. Anharmonicity, the long free paths of sound waves, any electrons' heat and a film's interfaces are left out.", "known_error": "It usually reads low, and it failed its check on films. For about 55 bulk oxide glasses at room temperature, it gave a median 0.8 of the measured value, and 0.65 to 1.1 for eight in ten. About a quarter of those were measured as diffusivities, which we multiplied by our own heat capacities. For 19 oxide and nitride films the median was 0.8 too, but that range was 0.5 to 1.6, and it predicted the changes between one laboratory's films no better than assuming none. In–Zn and In–Ga–Zn oxides read 0.45 to 0.75, and no oxide of Hf or Zr could be checked. Other temperatures are nearly unchecked, and the cold values can be much lower still, as Si₃N₄'s was at 100 K.", "at_300_k_w_per_m_k": 1.01, "along_x_y_and_z_at_300_k_w_per_m_k": [1.03, 1.01, 0.994], "by_temperature_w_per_m_k": {"100 K": 0.474, "150 K": 0.685, "200 K": 0.835, "250 K": 0.938, "300 K": 1.01, "400 K": 1.1, "500 K": 1.15, "600 K": 1.18}}, "dielectric_response": {"method": "Perturbation theory in r²SCAN+rVV10 by our DFT code, on a shifted 2×2×2 mesh, with the ions' part from the harmonic modes at Γ. One soft mode can dominate that part in a cell.", "known_error": "These weren't themselves checked against measurements. In 356 oxide cells both constants were a median 2% above those of a method in VASP, whose static constant erred by about 25% against measured oxides. That one was 1.6 to 1.8 times too high for five of nine films with much La or Zr, and only 0.4 to 0.6 of the four highest measured constants, those of Nb₂O₅, SrTa₂O₆, LaLuO₃ and a bismuth borate.", "electronic_dielectric_constant": 4.69, "static_dielectric_constant": 27.1, "mean_born_charges_e": {"O": -2.58, "Ti": 4.7, "Zr": 5.2}}, "notes_on_the_results": {"remarks": ["2 of the 6 melts showed Bragg peaks at first, and ended amorphous only when cooled again, faster."]}, "run_times": ["r²SCAN+rVV10 relaxation, perturbation theory with a field and Allen–Feldman sums in our DFT code (99 atoms): 500 s on 16 vCPUs (AMD EPYC)."]}